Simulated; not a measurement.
{"material": "amorphous SiO₂/largely crystalline HfO₂ with an oxide layer of 50% Ga and 50% In, at 10.9×10¹⁴ cations/cm²", "family": "thinner and thicker dipole layers between amorphous silica and largely crystalline hafnia", "design": {"dopant": "In", "codopant": "Ga", "share": 50, "cations": 12}, "added_cations_1e14_per_cm2": {"Ga": 5.44, "In": 5.44}, "method": "Learned potentials made this structure. NEP89 quenched the two films, and PET-MAD relaxed them, and then, with every mass set to 25 u, melted the middle of the stack at 5000 K, held it at 3200 K for 4.5 ps, cooled it to 1400 K in 9 ps and then to 100 K, and relaxed it. r²SCAN at 500 eV (PAW, Γ point, dipole correction) then relaxed it for up to 12 steps, towards 0.12 eV/Å. Atoms tagged 0 stayed where the potentials put them, and those tagged 2 moved as one body. The undoped stacks' and crystalline oxides' values were calculated beforehand in the DFT code, with the same PAW files. A threshold shift is the vacuum step of a blank, which is the same stack with a layer of HfO₂, less this stack's. The blank's layer has as many cations as this one. What HSE06 adds to the blank is taken from a blank with eight. No cell was tested for whether bonds still join the silica to the hafnia.", "check_against_measurements": "At this dose the method failed its check. With La, Al and Y, mean shifts from the blank were 0.37 V off, where predicting no shift gives 0.29, though the three came out in the measured order. From the stack with no layer, which wasn't the check's zero, they were 0.20 V off. The measured values were interpolated or scaled from other doses, and the other elements and quantities are unchecked at this one. No measured shift was compared for Ga. No measured shift was compared for In.", "limits": "There is no silicon channel, gate metal or fixed charge, and the layer was put at the interface by hand. The potentials have no explicit long-range electrostatics. PET-MAD's energies favour large dipoles more than r²SCAN's do, so it probably exaggerates differences between layers. The slab's free faces can set its gap. The melt's height is fixed by an assumed volume for each oxide, which the added thickness mostly repeats.", "note": "This is one small glass. Its step scatters from glass to glass by 0.6 to 1.2 V, depending on the layer, so only the mean of many is a prediction. A state's shares are as the DFT code divides it among the atoms, and another division would give other shares.", "zero_of_the_shifts": "The blank only adds HfO₂ to HfO₂, which should shift nothing, yet its vacuum step lies 0.41 ± 0.05 V from that of the stack with no layer, for an unknown cause. So the zero of these shifts is unsure by about that much, and those from the blank were mostly more negative than the measured ones. This layer's mean shift is negative from the blank and positive from the stack with no layer, so the calculation doesn't show which way it moves a threshold.", "threshold_shift_of_all_cells_V": {"mean": -0.045, "standard_error": 0.074, "cells": 126, "mean_from_the_stack_with_no_layer": 0.359}, "r2SCAN": {"vacuum_step_hafnia_less_silica_eV": -2.297, "slab_gap_eV": 3.214, "highest_filled_state_shares": {"O": 0.96, "Si": 0.03, "Hf": 0.0, "In": 0.01, "Ga": 0.0}, "lowest_empty_state_shares": {"O": 0.58, "Si": 0.03, "Hf": 0.03, "In": 0.27, "Ga": 0.09}, "threshold_shift_V": 0.047, "largest_force_left_eV_per_angstrom": 0.085, "dopants": {"Ga": {"effective_coordination_number": 4.18, "oxygen_bond_angstrom": 1.872, "share_of_its_oxygens_on_Si": 0.05, "share_of_its_oxygens_on_Hf": 0.81}, "In": {"effective_coordination_number": 4.72, "oxygen_bond_angstrom": 2.116, "share_of_its_oxygens_on_Si": 0.43, "share_of_its_oxygens_on_Hf": 0.43}}, "Si_O_Si_bridges": 43, "oxygens_on_one_Si": 10, "O_O_bonds": 0}, "structure_from_the_learned_potentials": {"cell_angstrom": [10.5, 10.5, 30.0], "elements": "O O O O O Si Si Si Si O Si Si O O O O O O O O Si Si O O Si Si O O O O Si O O Si Si O O Si O O Si Si Si Si O Si O O O O O O Si Si O O O Si O O O O O Si O O O O O Si O O Hf O Hf Hf Hf Hf O O O O O O O O O O O Hf O O O O O O O O O O O O O O Hf Hf Hf O O O O O Hf Hf Hf O O O O O Hf Hf Hf Hf Hf Hf O Hf O Hf Hf O O O O O Hf Hf O O Hf O O O O O O In O O O O O O Ga O In Ga Ga O O O Ga O Ga Ga O In O In In O In O", "tags": "011010011110010011100101011000111100001111111011100001110000000000111001221111211121211221222121121212211212212121211212122122221122111121222112111111111111111111111111111111", "positions_angstrom": [[1.5, 6.109, 8.681], [8.78, 7.734, 14.52], [0.281, 9.822, 11.774], [9.453, 1.032, 5.354], [8.436, 8.428, 11.212], [4.208, 8.184, 6.359], [9.647, 2.476, 6.149], [8.033, 6.907, 11.681], [9.763, 9.219, 10.643], [4.143, 10.08, 11.17], [8.152, 4.688, 9.565], [3.072, 6.487, 8.548], [7.533, 4.379, 8.05], [6.875, 7.05, 12.824], [8.498, 3.562, 5.735], [2.8, 2.696, 7.673], [2.306, 1.602, 10.018], [9.355, 6.273, 12.464], [4.81, 3.772, 14.372], [9.347, 2.106, 7.712], [7.524, 4.675, 6.464], [9.897, 6.674, 13.949], [7.769, 8.031, 7.793], [7.221, 5.913, 15.251], [6.704, 9.218, 7.822], [0.033, 6.65, 8.971], [4.595, 4.939, 11.991], [3.265, 4.152, 5.589], [8.193, 6.123, 6.079], [9.105, 8.671, 5.553], [3.24, 5.439, 11.256], [6.35, 3.014, 12.376], [9.278, 0.054, 9.787], [7.329, 2.147, 11.391], [9.963, 10.041, 5.865], [0.976, 9.902, 5.346], [5.645, 8.907, 6.638], [2.952, 1.328, 8.538], [6.365, 1.075, 10.611], [4.918, 6.45, 17.224], [7.183, 7.314, 14.398], [2.377, 7.077, 13.67], [2.322, 2.621, 11.319], [4.884, 3.528, 12.734], [7.511, 5.892, 10.51], [2.338, 2.895, 6.116], [8.416, 1.415, 12.292], [3.597, 6.492, 10.086], [9.653, 5.335, 9.362], [3.351, 7.867, 7.712], [0.69, 3.065, 5.984], [9.98, 10.101, 7.488], [4.397, 5.188, 6.227], [5.218, 0.032, 10.056], [5.935, 9.26, 9.282], [6.183, 8.344, 15.072], [5.934, 4.643, 6.024], [2.359, 10.478, 5.961], [3.961, 5.355, 7.795], [3.424, 9.337, 5.539], [2.252, 0.192, 7.593], [2.692, 1.472, 5.366], [4.458, 0.77, 8.801], [8.807, 7.499, 6.686], [10.143, 7.243, 7.549], [4.354, 6.725, 5.612], [0.058, 7.958, 9.943], [0.816, 7.43, 14.009], [8.003, 3.262, 10.344], [9.003, 0.622, 8.269], [7.481, 0.161, 7.839], [3.146, 8.448, 13.493], [4.004, 5.018, 24.225], [5.154, 3.267, 24.65], [8.276, 8.484, 20.508], [5.643, 3.507, 19.132], [0.227, 6.8, 18.701], [0.32, 10.368, 19.085], [10.404, 3.276, 24.654], [3.968, 10.385, 20.523], [4.545, 5.328, 19.746], [1.511, 1.625, 19.04], [2.712, 3.274, 24.601], [0.133, 3.493, 17.058], [5.475, 5.018, 22.836], [9.315, 6.94, 17.155], [9.511, 6.833, 20.48], [5.474, 8.52, 22.834], [10.401, 10.275, 24.649], [5.414, 9.887, 16.116], [7.959, 10.274, 24.6], [8.001, 8.523, 22.642], [5.475, 1.521, 22.831], [3.834, 0.37, 15.194], [2.71, 10.271, 24.597], [9.479, 4.974, 18.778], [1.441, 4.977, 19.16], [2.754, 1.526, 22.642], [1.556, 3.242, 21.033], [2.752, 8.525, 22.637], [7.456, 3.535, 16.551], [5.152, 10.27, 24.646], [5.149, 6.768, 24.649], [9.31, 3.213, 20.601], [7.891, 1.534, 16.738], [1.34, 10.276, 23.124], [2.789, 1.486, 20.583], [8.003, 5.022, 22.644], [10.4, 6.772, 24.65], [9.537, 8.776, 18.74], [7.958, 6.776, 24.6], [6.881, 5.152, 18.871], [6.593, 3.27, 23.124], [8.126, 1.545, 20.359], [1.343, 3.276, 23.126], [4.023, 2.961, 20.195], [6.953, 6.779, 21.012], [8.004, 1.526, 22.643], [6.806, 10.181, 20.824], [7.962, 3.274, 24.601], [2.829, 4.894, 20.563], [4.002, 8.519, 24.222], [9.252, 8.523, 24.228], [8.201, 5.115, 20.462], [6.589, 6.77, 23.125], [9.256, 5.022, 24.228], [2.708, 6.775, 24.593], [4.008, 1.52, 24.225], [1.979, 6.756, 20.99], [0.239, 3.315, 19.177], [6.591, 10.271, 23.124], [0.224, 8.525, 22.838], [6.908, 1.893, 18.746], [6.802, 3.339, 20.939], [6.157, 1.286, 15.781], [1.366, 0.096, 14.069], [9.256, 1.525, 24.229], [2.775, 8.592, 20.526], [0.226, 1.529, 22.838], [2.753, 5.02, 22.64], [1.338, 6.774, 23.121], [7.652, 9.963, 16.712], [5.138, 10.276, 17.972], [0.224, 5.024, 22.836], [2.088, 2.805, 15.52], [9.337, 10.376, 20.598], [1.469, 10.266, 20.934], [10.18, 1.02, 13.151], [7.014, 8.119, 18.822], [1.096, 2.248, 12.244], [4.54, 8.034, 19.758], [10.124, 5.32, 14.879], [2.414, 4.14, 10.731], [1.031, 0.172, 16.906], [8.26, 8.433, 17.403], [2.968, 6.138, 14.92], [1.47, 4.76, 15.795], [5.462, 9.699, 19.611], [0.586, 1.84, 16.185], [1.6, 6.414, 17.126], [3.716, 2.476, 12.244], [4.676, 3.495, 17.302], [5.661, 6.684, 19.055], [9.468, 1.561, 15.325], [2.222, 9.984, 15.589], [3.276, 7.034, 16.64], [3.39, 8.787, 16.373], [2.453, 9.994, 12.305], [9.436, 1.454, 18.532], [4.146, 2.276, 15.684], [8.861, 4.977, 16.604], [1.485, 8.536, 18.988], [5.72, 4.826, 16.052], [2.298, 6.151, 12.358]]}, "structure_after_r2SCAN": {"cell_angstrom": [10.5, 10.5, 30.0], "elements": "O O O O O Si Si Si Si O Si Si O O O O O O O O Si Si O O Si Si O O O O Si O O Si Si O O Si O O Si Si Si Si O Si O O O O O O Si Si O O O Si O O O O O Si O O O O O Si O O Hf O Hf Hf Hf Hf O O O O O O O O O O O Hf O O O O O O O O O O O O O O Hf Hf Hf O O O O O Hf Hf Hf O O O O O Hf Hf Hf Hf Hf Hf O Hf O Hf Hf O O O O O Hf Hf O O Hf O O O O O O In O O O O O O Ga O In Ga Ga O O O Ga O Ga Ga O In O In In O In O", "tags": "011010011110010011100101011000111100001111111011100001110000000000111001221111211121211221222121121212211212212121211212122122221122111121222112111111111111111111111111111111", "positions_angstrom": [[1.5, 6.109, 8.681], [8.688, 7.723, 14.362], [0.28, 9.83, 11.692], [9.453, 1.032, 5.354], [8.392, 8.473, 11.095], [4.208, 8.184, 6.359], [9.647, 2.476, 6.149], [7.966, 6.955, 11.528], [9.757, 9.224, 10.577], [4.195, 10.122, 11.185], [8.154, 4.698, 9.536], [3.072, 6.487, 8.548], [7.533, 4.379, 8.05], [6.789, 7.095, 12.642], [8.498, 3.562, 5.735], [2.8, 2.696, 7.673], [2.262, 1.556, 10.004], [9.282, 6.302, 12.296], [4.718, 3.77, 14.236], [9.347, 2.106, 7.712], [7.524, 4.675, 6.464], [9.823, 6.686, 13.778], [7.769, 8.031, 7.793], [7.14, 5.852, 15.012], [6.704, 9.218, 7.822], [0.034, 6.642, 8.963], [4.524, 4.969, 11.922], [3.265, 4.152, 5.589], [8.193, 6.123, 6.079], [9.105, 8.671, 5.553], [3.18, 5.441, 11.165], [6.275, 3.037, 12.26], [9.29, 0.094, 9.781], [7.301, 2.171, 11.33], [9.963, 10.041, 5.865], [0.976, 9.902, 5.346], [5.645, 8.907, 6.638], [2.952, 1.328, 8.538], [6.395, 1.09, 10.519], [4.804, 6.408, 17.009], [7.1, 7.278, 14.218], [2.273, 7.06, 13.492], [2.254, 2.659, 11.228], [4.813, 3.54, 12.615], [7.452, 5.932, 10.374], [2.338, 2.895, 6.116], [8.333, 1.427, 12.276], [3.598, 6.546, 10.072], [9.66, 5.328, 9.364], [3.351, 7.867, 7.712], [0.69, 3.065, 5.984], [9.98, 10.101, 7.488], [4.397, 5.188, 6.227], [5.24, 0.034, 10.032], [5.934, 9.247, 9.276], [6.094, 8.261, 14.95], [5.934, 4.643, 6.024], [2.359, 10.478, 5.961], [3.961, 5.355, 7.795], [3.424, 9.337, 5.539], [2.252, 0.192, 7.593], [2.692, 1.472, 5.366], [4.458, 0.77, 8.801], [8.807, 7.499, 6.686], [10.143, 7.243, 7.549], [4.354, 6.725, 5.612], [0.062, 7.955, 9.925], [0.732, 7.458, 13.867], [8.019, 3.292, 10.339], [9.003, 0.622, 8.269], [7.481, 0.161, 7.839], [3.082, 8.399, 13.296], [3.892, 5.0, 23.925], [5.042, 3.249, 24.35], [8.162, 8.48, 20.209], [5.529, 3.49, 18.881], [0.125, 6.793, 18.425], [0.208, 10.349, 18.798], [10.292, 3.259, 24.354], [3.846, 10.376, 20.232], [4.454, 5.319, 19.525], [1.398, 1.616, 18.753], [2.6, 3.256, 24.301], [0.019, 3.473, 16.807], [5.362, 5.0, 22.536], [9.19, 6.901, 16.924], [9.38, 6.826, 20.204], [5.361, 8.502, 22.534], [10.288, 10.258, 24.349], [5.324, 9.872, 15.861], [7.847, 10.256, 24.299], [7.889, 8.506, 22.342], [5.363, 1.503, 22.531], [3.748, 0.33, 14.929], [2.597, 10.253, 24.296], [9.371, 4.951, 18.521], [1.339, 4.947, 18.861], [2.641, 1.508, 22.342], [1.428, 3.226, 20.742], [2.639, 8.507, 22.337], [7.35, 3.506, 16.318], [5.039, 10.252, 24.346], [5.037, 6.75, 24.349], [9.184, 3.199, 20.333], [7.78, 1.521, 16.477], [1.227, 10.258, 22.824], [2.67, 1.473, 20.287], [7.89, 5.004, 22.344], [10.288, 6.755, 24.35], [9.416, 8.77, 18.453], [7.845, 6.759, 24.3], [6.775, 5.13, 18.58], [6.481, 3.252, 22.824], [8.012, 1.527, 20.072], [1.231, 3.259, 22.826], [3.894, 2.952, 19.916], [6.815, 6.765, 20.709], [7.892, 1.508, 22.343], [6.676, 10.16, 20.545], [7.849, 3.256, 24.301], [2.712, 4.874, 20.266], [3.89, 8.501, 23.922], [9.14, 8.505, 23.927], [8.091, 5.099, 20.171], [6.477, 6.752, 22.825], [9.143, 5.005, 23.928], [2.596, 6.757, 24.292], [3.895, 1.502, 23.925], [1.853, 6.74, 20.687], [0.122, 3.295, 18.914], [6.478, 10.254, 22.824], [0.112, 8.507, 22.537], [6.783, 1.869, 18.488], [6.679, 3.328, 20.664], [6.057, 1.267, 15.505], [1.319, 0.129, 13.908], [9.144, 1.508, 23.928], [2.658, 8.578, 20.229], [0.113, 1.511, 22.538], [2.641, 5.002, 22.34], [1.226, 6.756, 22.821], [7.55, 9.959, 16.466], [5.021, 10.316, 17.698], [0.111, 5.006, 22.535], [2.002, 2.775, 15.325], [9.213, 10.355, 20.324], [1.354, 10.254, 20.643], [10.148, 1.051, 12.985], [6.896, 8.114, 18.533], [0.991, 2.378, 12.136], [4.42, 8.03, 19.468], [10.053, 5.308, 14.66], [2.417, 4.139, 10.57], [0.933, 0.137, 16.694], [8.147, 8.406, 17.106], [2.88, 6.112, 14.723], [1.386, 4.734, 15.584], [5.341, 9.696, 19.319], [0.507, 1.815, 15.966], [1.483, 6.427, 16.877], [3.633, 2.494, 12.16], [4.556, 3.456, 17.086], [5.565, 6.67, 18.813], [9.392, 1.526, 15.125], [2.145, 9.957, 15.402], [3.183, 7.014, 16.412], [3.309, 8.768, 16.177], [2.435, 10.005, 12.182], [9.316, 1.445, 18.278], [4.046, 2.233, 15.469], [8.765, 4.936, 16.347], [1.366, 8.525, 18.706], [5.626, 4.807, 15.861], [2.143, 6.094, 12.215]]}, "run_times": ["melt and quench of 2 cells with the learned potential PET-MAD, 64 runs (174 atoms): 2,272 to 5,808 s each on 4 vCPUs (AMD EPYC, Intel Xeon).", "r²SCAN relaxation, 127 runs (174 atoms): 98 to 1,355 s each on 16 vCPUs (AMD EPYC, Intel Xeon).", "HSE06 single point, 4 runs (174 atoms): 565 to 763 s each on 16 vCPUs (AMD EPYC)."]}